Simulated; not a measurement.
{"formula": "InAlAs2", "space_group": "R3m", "property": "pair of antisites", "of": {"defect": "Al and In on each other's sites", "charge": 0}, "method": {"name": "r²SCAN+rVV10 supercell, relaxed in a fixed cell", "program": "dft", "known_error": "It wasn't checked against measurement; in seven tests a larger cell changed it by up to 0.34 eV, and may change it by more where the two atoms aren't neighbours or leave their sites."}, "notes": ["Two nearby atoms of unlike elements, from among Al, As and In, were exchanged in a supercell of 64 atoms that repeats every 11.7 Å, and all atoms were relaxed in the fixed cell.", "Only the neutral defect was calculated, though in a crystal with a gap a charged one may cost less.", "An element's sites are numbered in the order in which the structure lists them."], "caution": "Some of these results are doubtful; see the notes after them.", "values": {"energy_to_exchange_two_nearby_atoms_eV": -0.24}, "structure": {"cell": {"a": 4.149, "c": 20.368}, "sites": [["In", "3a", 0, 0, 0], ["Al", "3a", 0, 0, 0.4989], ["As", "3a", 0, 0, 0.1293], ["As", "3a", 0, 0, 0.6186]], "relaxed_in": "r²SCAN+rVV10", "starting_structure": "a guess, made by putting other elements into another crystal's structure, and relaxing or resizing it with learned potentials"}, "ground_state": {"method": "r²SCAN+rVV10", "program": "dft", "energy_above_hull_meV_per_atom": 25, "magnetic_order": "none"}, "notes_on_the_results": {"notes": ["The cheapest pair is Al–In (4.14 Å), whose exchange takes −0.24 eV. Since that is below zero, the crystal is lower with some atoms exchanged than in this order.", "The mean distance to the atoms that were nearest to each site goes from 2.49 to 2.64 Å with In on Al's site (4 As) and from 2.60 to 2.45 Å with Al on In's site (4 As).", "The crystal's gap in r²SCAN+rVV10 is 1.10 eV, and the swap leaves no level deep in it, and no free electrons or holes.", "A learned potential (PET-OMat) gave DFT its first guesses, and found no other low minimum by pushing the atoms around this pair, leaving aside any in which it goes back. Also relaxed: Al–In (4.17 Å), at the same energy. Further pairs were relaxed only with that potential, which puts As1–In (2.63 Å), As2–In (2.59 Å), Al–As2 (2.44 Å) and Al–As1 (2.51 Å) higher, though it can misrank them.", "The remaining notes are on the crystal's structure and ground state.", "The crystal lies 25 meV per atom above another structure of this formula, one from Alexandria in space group I-42d.", "At its size, the gap in r²SCAN+rVV10 is typically 20 to 40% too narrow, by our tests, and can be under half the real one."]}, "run_times": {"this_property": ["The learned potential PET-OMat, relaxations of a supercell with an antisite pair (64 atoms, 6 defect positions): 31 s on 16 vCPUs (Intel Xeon).", "r²SCAN+rVV10 relaxation in a fixed cell, 3 runs (64 atoms, 4 k-points, 4 steps): 28 to 38 s each on 16 vCPUs (AMD EPYC), summing to 1.7 min.", "r²SCAN+rVV10 single point, 6 runs (64 atoms): from 26 s (4 k-points, spin-polarised) to 88 s (3×3×3 k-mesh) on 16 vCPUs (AMD EPYC), summing to 4.8 min.", "r²SCAN+rVV10 single point, 2 runs (4 atoms): 5 s (64 k-points) and 8 s (432 k-points) on 4 vCPUs (AMD EPYC).", "Together these used 1.9 vCPU-hours.", "Its runs, timed or not, include those on the perfect crystal."]}}